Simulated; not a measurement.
{"formula": "Sr2Pd6AlSi", "space_group": "C2/m", "property": "optical response and colour of a metal", "method": {"name": "r²SCAN", "program": "dft", "known_error": "In our tests on 21 metals, its reflectance near 633 nm missed the measured one by 4 percentage points in the median, but by 19 to 28 in copper, TiN and AuAl₂, and in an earlier test by 38 in VN."}, "notes": ["The spectrum is that of independent particles, without local fields or spin–orbit coupling. The free electrons' damping isn't calculated, but taken as 0.1 eV. The transitions between bands are smeared by 0.1 eV, and their lifetimes, which would smooth peaks and dips, are left out.", "A reflectance is a flat surface's at normal incidence, and the colour is that of its mirror reflection in daylight. They and ε are means over polarisations. The film is free-standing and has that mean ε, and the sunlight is AM1.5G. The sphere is far smaller than the wavelength, and a value for a range is a mean over photon energy. The dip is the lowest clear local minimum from 390 to 750 nm, and its place is only rough.", "The lowest plasmon is taken as the first energy at which ε₁ rises through zero with an ε₂ under 2, or under 5 if that zero is sharp."], "values": {"unscreened_plasma_energy_of_free_electrons_eV": 3.37, "least_unscreened_plasma_energy_over_polarisations_eV": 3.02, "polarisation_of_plasmon_and_onset": "in the direction in which the crystal conducts best", "lowest_plasmon_eV": null, "interband_onset_eV": null, "reflectance_percent": {"450 nm": 54, "550 nm": 49, "633 nm": 50, "650 nm": 51}, "permittivity_at_633_nm": {"ε1": 0.24, "ε2": 17}, "dip_in_reflectance": {"wavelength_nm": 570, "reflectance_percent": 49}, "interband_ε2": {"0.5 eV": 44, "0.75 eV": 34, "1 eV": 22, "1.25 eV": 18, "1.5 eV": 17, "2 eV": 16, "3 eV": 10, "5 eV": 3.8}, "colour_CIELAB": {"L*": 76, "a*": 1, "b*": -4, "C*": 4}, "sunlight_absorbed_by_an_opaque_piece_percent": 45, "daylight_through_a_10_nm_film_percent": 28, "width_of_hyperbolic_range_eV": 0.0, "absorption_of_a_small_sphere_in_water_um2_per_um3": {"400 to 700 nm": 19, "700 to 1350 nm": 7.3}, "mean_interband_ε2_from_800_to_2500_nm": 25}, "structure": {"cell": {"a": 11.742, "b": 5.736, "c": 7.837, "beta": 129.1}, "sites": [["Sr", "4i", 0.2587, 0, 0.8044], ["Pd", "4i", 0.2504, 0, 0.3672], ["Pd", "8j", 0.0231, 0.2434, 0.287], ["Al", "2a", 0, 0, 0], ["Si", "2d", 0, 0.5, 0.5]], "relaxed_in": "r²SCAN", "starting_structure": "a calculated one from the Alexandria database"}, "ground_state": {"method": "r²SCAN", "program": "dft", "energy_above_hull_meV_per_atom": 90, "magnetic_order": "none"}, "notes_on_the_results": {"notes": ["The free electrons' plasma energy is 3.37 eV (3.9 at 18° from a, 3.2 along b and 3.0 at 57° from c). The plasmon is given for light polarised in the direction in which the crystal conducts best. That polarisation's ε₁ first rises through zero at 5.89 eV, but with an ε₂ of 3.3 that is too damped to count as a plasmon. With such a loss a zero counts only if its width is under a fifth of its energy, and this one's width is more than that energy. That polarisation has no plasmon up to 24 eV.", "For light polarised in the direction in which the crystal conducts best, the ε₂ of the transitions between bands is already over 1 at 0.3 eV, the lowest energy that is looked at, so no onset is given.", "At 633 nm, by axis, ε is −2.0 + 15i at 21° from a, 0.86 + 17i along b and 1.9 + 18i at 60° from c. Depending on the polarisation, the reflectance runs from 49 to 52%, a contrast of 2 points by the unrounded values.", "The absorption of a small sphere of it in water has no strong, clear peak between 0.5 and 5 eV, but rises to 88 μm² per μm³ by 5 eV. The sphere's plasmon needs ε₁ near −3.5 and a small ε₂.", "From 1.04 eV to 2.46 eV, ε₁ is negative for one polarisation and positive for another, and that is the widest of several such stretches. But to count as hyperbolic it has to be larger in size than ε₂ in both, and no such range is 0.05 eV wide. Within that stretch it comes nearest at 1.36 eV, where ε is −7.4 + 16i at 5° from c and 5.0 + 19i along b."]}, "run_times": {"this_property": ["r²SCAN single point with independent-particle optics (10 atoms, 336 k-points, 168 bands, k·p interpolation between the k-points): 1.7 min on 16 vCPUs (Intel Xeon)."]}}